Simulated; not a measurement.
{"formula": "Lu4Os7Ge6", "space_group": "Im-3m", "property": "Bader charges", "method": {"name": "r²SCAN, with Bader's analysis of the density", "program": "our DFT code", "known_error": "In our tests on over 100 crystals, our DFT code's and VASP's mean charges of an element differed by 0.01 e in the median, and by about 0.3 e at most, in perchlorates, where our DFT code's match a calculation with all the electrons."}, "notes": ["Sites are numbered by element in the order of the structure's list, and are given only where an element's atoms differ by 0.05 e or more.", "A Bader charge is not an oxidation state: in a salt it's usually smaller, and in an alloy it also counts how the atoms share the space.", "Our own script averages the atoms' charges, and gives any maximum of the density on a bond between two like atoms of a non-metal or metalloid to those atoms.", "Electrons between the atoms, as in an electride, count as an atom's unless the density has a maximum there.", "The values leave out spin–orbit coupling."], "caution": "The crystal's structure or ground state is in some doubt; see the notes after the results.", "structure": {"cell": {"a": 8.252}, "sites": [["Lu", "8c", 0.25, 0.25, 0.25], ["Os", "2a", 0, 0, 0], ["Os", "12d", 0.25, 0, 0.5], ["Ge", "12e", 0.3096, 0, 0]], "relaxed_in": "r²SCAN", "starting_structure": "a calculated one from the Materials Project"}, "values": {"mean_charges_e": {"Lu": 1.69, "Os": -0.77, "Ge": -0.23}, "charges_of_unlike_sites_e": {"Os1": -0.82, "Os2": -0.76}, "mean_basin_volumes_Å3": {"Lu": 12.8, "Os": 19.3, "Ge": 15.8}}, "ground_state": {"method": "r²SCAN", "program": "our DFT code", "energy_above_hull_meV_per_atom": 16, "magnetic_order": "ferromagnetic", "kind_of_order_is_decided_in_this_method": false}, "notes_on_the_results": {"notes": ["The remaining notes are on the crystal's structure and ground state.", "The magnetic order is undecided, since the lowest states are too close to rank with confidence. DFT often gives a metal weak moments that the real one lacks, so this one's may not be real.", "The moments vanish in a run with spin–orbit coupling, so the magnetic order that is given may exist only without it."]}, "run_times": {"this_property": ["Our DFT code, r²SCAN single point with Bader charges (17 atoms, 7×7×7 k-mesh, spin-polarised): 42 s on 16 vCPUs (AMD EPYC)."]}}